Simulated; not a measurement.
{"formula": "CsFeIrO6", "space_group": "P312", "property": "electric field gradients and quadrupole couplings", "method": {"name": "r²SCAN+U (U = 2.5 eV on Fe)", "program": "dft", "known_error": "These runs use the DFT code's usual PAW data, as the ground state did."}, "notes": ["The gradients are for atoms at rest. Vzz is the tensor's principal value of largest size. A coupling is the size of eQVzz/h, for the isotope's tabulated quadrupole moment Q (Stone, IAEA, INDC(NDS)-0833, 2021).", "Spin–orbit coupling is left out, which can move the gradients at and beside Ir. In our tests it moved some heavy elements' by next to nothing, and Bi's in Bi₂Se₃ by over half.", "The gradients are those of the magnetic state, whose order, uneven filling of the orbitals or slight distortion can give a site a gradient or an asymmetry that the structure's symmetry forbids. Where it makes a site's atoms differ, the largest is given. An NQR line leaves out the hyperfine field of that order, which would split it.", "The gradient at Ir depends on how its open d shell is filled, which spin–orbit coupling, left out here, can change. In our tests on four salts of Fe with nearly degenerate d orbitals, the splittings were mostly 1.6 to 3 times too large.", "The remaining notes are on the crystal's structure and ground state.", "r²SCAN+U can choose the wrong magnetic order, or give one to a crystal that really has none."], "caution": "Some of these results are doubtful; see the notes after them.", "values": {"sites": {"Cs": {"Vzz_1e21_V_per_m2": -3.29, "asymmetry": 0.0, "isotope": "133Cs", "quadrupole_coupling_size_MHz": 0.273, "highest_NQR_line_MHz": 0.058}, "Fe": {"Vzz_1e21_V_per_m2": -0.54, "asymmetry": 0.0}, "Ir": {"Vzz_1e21_V_per_m2": -52.6, "asymmetry": 0.0, "Vzz_axis": "along c", "isotope": "191Ir", "quadrupole_coupling_size_MHz": 1038, "highest_NQR_line_MHz": 519}, "O": {"Vzz_1e21_V_per_m2": 9.08, "asymmetry": 0.52, "isotope": "17O", "quadrupole_coupling_size_MHz": 5.62, "highest_NQR_line_MHz": 1.61}}}, "structure": {"cell": {"a": 5.264, "c": 6.471}, "sites": [["Cs", "1a", 0, 0, 0], ["Fe", "1d", "1/3", "2/3", 0.5], ["Ir", "1f", "2/3", "1/3", 0.5], ["O", "6l", 0.426, 0.0159, 0.6707]], "relaxed_in": "r²SCAN+U (U = 2.5 eV on Fe)", "starting_structure": "a calculated one from the Alexandria database"}, "ground_state": {"method": "r²SCAN+U", "program": "dft", "energy_above_hull_meV_per_atom": 141, "magnetic_order": "antiferromagnetic", "kind_of_order_is_decided_in_this_method": false}, "notes_on_the_results": {"notes": ["By Löwdin's projections in the DFT code, Ir's d orbitals hold 6.38 electrons, and dxy + dx²−y² − (dxz + dyz)/2 − dz² is −0.26, with z along the axis of Vzz. These counts move charge from anions to cations, so they compare only between sites with like neighbours, and to about 0.03 electron. A positive imbalance makes Vzz more positive, but uneven p orbitals, which aren't counted, often outweigh it.", "The gradient at Ir is less sure than the known error says.", "At Cs, Fe and O, a coarser mesh of k-points may change the gradient by up to a quarter, or by 0.04 × 10²¹ V/m² where it is small.", "The remaining notes are on the crystal's structure and ground state.", "The magnetic order is undecided, since the lowest states are too close to rank with confidence.", "The electrons with a U may settle in several states, and this is the lowest that a search found in this cell.", "The crystal comes out as a metal with its U, which suits insulators: a U favours moments, and an order of charges or orbitals that would open a gap can be missed.", "We don't give the band gap with spin–orbit coupling, which is in doubt."]}, "run_times": {"this_property": ["r²SCAN+U single point with electric field gradients (18 atoms, 720 k-points, spin-polarised): 53 s on 16 vCPUs (Intel Xeon).", "r²SCAN+U single point with electric field gradients on a coarser k-mesh as a check (18 atoms, 324 k-points, spin-polarised): 2.9 min on 4 vCPUs (Intel Xeon).", "r²SCAN+U single point (18 atoms, 324 k-points, spin-polarised): 32 s on 16 vCPUs (AMD EPYC).", "Together these used 34 vCPU-minutes."]}}